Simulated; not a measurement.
{"conductor": "Ni2Si (δ phase)", "space_group": "Pnma", "grain_boundary": "asymmetric 77° boundary (3 -1 0)/(1 1 0)", "series": ["Asymmetric high-angle grain boundaries in Ni2Si (δ phase)"], "method_of_the_energies": "Plane-wave PAW DFT in our DFT code, at 0 K, without vibrations or spin–orbit coupling. The periodic cell has 240 atoms, and two boundaries about 15 Å apart, which an inversion makes alike. r²SCAN relaxed its atoms (to 0.015 eV/Å, on a coarser mesh, and without the program's test for saddles) and its third vector. The energies are single points on a mesh of 24 k-points in the whole zone, in a single layer along the normal, with a Gaussian smearing of 0.15 eV extrapolated to none, and with the search for lower electronic states on. Those in PBEsol and RPBE are on r²SCAN's structures, scaled evenly to each method's own bulk volume. The plane waves fade out smoothly around 480 eV in r²SCAN, 450 eV in PBEsol and 450 eV in RPBE. The boundary's energy is the excess over the perfect crystal, strained as each grain is, on the same k-points in the plane, so that much of their error cancels.", "method_of_the_resistance": "Landauer transmission at zero bias between two semi-infinite perfect crystals, from plane-wave PAW DFT in our DFT code, in r²SCAN, PBEsol and LAK (the meta-GGA of Lebeda, Aschebrock and Kümmel), all on one structure. The junction's potential comes from a slab of 360 atoms, with about 15 Å or more of each crystal, k-points that span 38 Å or more, a Gaussian smearing of 0.1 eV and no search for lower electronic states. Each crystal's potential comes from a bulk run of its own. The plane waves fade out smoothly around 480 eV in r²SCAN, 360 eV in PBEsol and 570 eV in LAK. The conductance per area, G, is averaged over the electrons' energies at 300 K, with the atoms at rest, and is summed over 58 inequivalent k-points in r²SCAN, on a fixed mesh of 14×8. With G₁ and G₂ the perfect crystals' ballistic conductances, the specific resistance is 1/G − (1/G₁ + 1/G₂)/2, a formula that takes the arriving electrons' directions to be randomised. 1 fΩ m² is 10⁻¹⁵ Ω m². The junction is one boundary of the periodic cell, cut midway to the next on each side, and not relaxed again. The program's second, refined self-consistent run was left out.", "structure_found_by": "Learned potentials only proposed the structures. 4 independent searches, and one more from their best, made 10,278 trials on the learned PET-MAD-XS, many with annealing, that varied the grains' slide and the boundary's number of atoms, and exchanged unlike atoms, at the crystal's own composition. The learned PET-MAD ranked the best, and another learned potential annealed the lowest again. r²SCAN relaxed 19 candidates, and this is the lowest that ended soundly, as the relaxation's mesh ranked them. No larger repeat was tried, and the search kept the boundary to a layer about 10 Å thick.", "tests": "These tests began from our usual meshes, which have a single layer of k-points along the normal. We tested one randomly drawn high-angle boundary in each of nine conductors, in r²SCAN. Grains about 1.7 times as thick changed the energy by at most 3%. Outside MoSi2, they changed the resistance by 4% in Cu and by under 2% in the rest. In six, 18 Å of each crystal in place of 11, and a finer sum over k-points, each changed the resistance by under 1%. MoSi2's changed by 7% with a longer slab and by 2% with a finer sum. Searches twice as long, from other seeds, changed the energy by at most 1.9% for eight boundaries in elemental metals and eight in compounds, but two of their resistances by 5 and 9%. For one boundary each in CoAl, RhAl, IrAl, NiSi and NiSi2, 22 Å of each crystal in place of 15 changed the resistance by at most 0.4%, though a crystal's potential had strayed by up to 0.5 eV. On 15 ordered grain boundaries in 11 conductors, 25 Å of each crystal in the slab changed the resistance by at most 0.5%. As a second code, SIESTA with TBtrans repeated 21 of our smaller general boundaries and faults in PBEsol, on the same structures and by the same formula. Of those, 9 had guests, and all were drawn at random. Our DFT code's whole resistance differed from SIESTA's by a median 0.9%, and by at most 19%.", "lab_check": "We found no usable measurement of the resistance of a boundary or fault in such a compound. On elemental metals' clean boundaries this method missed its lab check, as in earlier studies, since real polycrystals resisted up to several times as much. These energies haven't been compared with measurements.", "geometry": {"chosen": "At random, from the boundaries with unlike planes on the two sides that fit a small periodic cell, are turned by over 15° and lie over 10° from a symmetric one. It stands for a general boundary, but isn't a draw from a real film's.", "lower grain": {"plane": "(3 -1 0)", "along_x": "[0 0 -1]"}, "upper grain": {"plane": "(1 1 0)", "along_x": "[0 0 -1]"}, "disorientation_deg": 77, "that_smallest_equivalent_rotation's_axis_from_the_boundary's_normal_deg": 90, "largest_strain_of_either_grain_in_the_plane_percent": 0.77, "r²SCAN_lattice_constants_A": [4.932, 3.698, 7.009]}, "doubts": ["Some of these results are doubtful; see the notes after them."], "energy_J_m2": {"r²SCAN": 0.99, "PBEsol": 0.98, "RPBE": 0.83}, "resistance": {"r²SCAN": {"specific_resistance_fOhm_m2": 1.45, "conductance_per_fOhm_m2": 0.3397, "perfect_crystal's_ballistic_conductance_per_fOhm_m2": {"lower grain": 0.656, "upper grain": 0.685}, "percent_of_channels_reflected": {"lower grain": 48.2, "upper grain": 50.4}, "percent_that_must_reflect_for_want_of_a_channel_at_the_same_wavevector_of_this_cell": {"lower grain": 7.0, "upper grain": 11.0}, "change_in_the_resistance_on_every_other_k_point_percent": 3.0}, "PBEsol": {"specific_resistance_fOhm_m2": 1.45, "conductance_per_fOhm_m2": 0.3407, "perfect_crystal's_ballistic_conductance_per_fOhm_m2": {"lower grain": 0.66, "upper grain": 0.689}, "percent_of_channels_reflected": {"lower grain": 48.3, "upper grain": 50.6}, "percent_that_must_reflect_for_want_of_a_channel_at_the_same_wavevector_of_this_cell": {"lower grain": 7.0, "upper grain": 11.0}, "change_in_the_resistance_on_every_other_k_point_percent": 2.5}, "LAK": {"specific_resistance_fOhm_m2": 1.48, "conductance_per_fOhm_m2": 0.333, "perfect_crystal's_ballistic_conductance_per_fOhm_m2": {"lower grain": 0.645, "upper grain": 0.672}, "percent_of_channels_reflected": {"lower grain": 48.4, "upper grain": 50.4}, "percent_that_must_reflect_for_want_of_a_channel_at_the_same_wavevector_of_this_cell": {"lower grain": 7.0, "upper grain": 11.0}, "change_in_the_resistance_on_every_other_k_point_percent": 3.2}}, "its_range_across_methods_as_percent_of_their_mean": 2.2, "resistivity_that_one_such_boundary_across_a_line_every_10_nm_would_add_uOhm_cm": {"r²SCAN": 14.5, "PBEsol": 14.5, "LAK": 14.8}, "resistance_over_that_of_a_wall_that_scatters_every_electron_at_random": {"r²SCAN": 0.97, "PBEsol": 0.98, "LAK": 0.98}, "copper_by_the_same_methods": {"of": "the mean of six asymmetric high-angle grain boundaries", "specific_resistance_fOhm_m2": {"r²SCAN": 0.185, "PBEsol": 0.184, "LAK": 0.19}, "this_one's_over_that": {"r²SCAN": 7.8, "PBEsol": 7.9, "LAK": 7.8}}, "another_form_of_this_boundary": {"about": "In r²SCAN, the highest form on which one of the searches ended, as the relaxation's mesh ranked them.", "energy_J_m2": 1.04, "specific_resistance_fOhm_m2": 1.79}, "the_boundary": {"about": "In r²SCAN, against the perfect crystal with as many atoms. An atom is disturbed if its dozen or so nearest neighbours lie, as a root mean square, over 0.23 Å from their places on either side, where one of the wrong element counts as missing.", "repeat's_area_A2": 85.7, "excess_volume_A3_per_A2": 0.22, "disturbed_atoms_per_nm2": 53.6, "thickness_of_their_layer_A": 7.6, "change_in_pairs_within_2.47_A_per_nm2": {"Si–Si": 0.0, "Si–Ni": 4.7, "Ni–Ni": 15.2}, "shortest_distances_A": {"Si–Si": {"here": 2.47, "in_the_bulk": 3.11}, "Si–Ni": {"here": 2.21, "in_the_bulk": 2.29}, "Ni–Ni": {"here": 2.34, "in_the_bulk": 2.54}}, "roomiest_hole's_distance_to_its_atoms_A": {"here": 1.92, "in_the_bulk": 1.67}}, "structure": {"repeat_in_the_plane_A": [[7.0088, 0.0, 0.0], [0.0, 12.2336, 0.0]], "lower_crystal": {"fills_the_heights_below_A": 0.0, "vectors_A": [[-7.0088, 0.0, 0.0], [0.0, -12.2336, 0.0], [0.0, -3.4039, 1.4957]], "atoms_A": [["Si", 6.21, 1.441, 0.93], ["Si", 0.799, 1.963, -2.425], ["Si", 4.304, 0.43, -1.314], ["Si", 2.705, 2.974, -0.182], ["Ni", 1.445, 1.781, 1.679], ["Ni", 5.564, 1.623, -3.175], ["Ni", 2.059, 0.77, -0.564], ["Ni", 4.949, 2.634, -0.931], ["Ni", 3.924, 1.511, 1.103], ["Ni", 3.085, 1.893, -2.599], ["Ni", 6.589, 0.5, -1.141], ["Ni", 0.42, 2.904, -0.355]]}, "atoms_between_A": [["Si", 4.302, 9.282, 0.154], ["Ni", 1.461, 5.154, 0.196], ["Ni", 6.576, 9.346, 0.323], ["Ni", 3.079, 7.336, 0.363], ["Si", 0.79, 7.385, 0.49], ["Ni", 4.972, 11.481, 0.585], ["Ni", 2.05, 9.603, 0.902], ["Si", 6.209, 1.41, 0.926], ["Ni", 0.444, 11.724, 1.131], ["Ni", 3.933, 1.513, 1.139], ["Si", 2.709, 11.79, 1.28], ["Ni", 5.624, 3.585, 1.384], ["Si", 4.295, 5.873, 1.677], ["Ni", 1.414, 1.743, 1.703], ["Ni", 6.586, 5.92, 1.805], ["Ni", 3.125, 3.892, 1.907], ["Ni", 4.936, 8.088, 2.042], ["Si", 0.834, 3.961, 2.136], ["Ni", 2.041, 6.224, 2.369], ["Si", 6.216, 10.293, 2.389], ["Ni", 0.414, 8.351, 2.543], ["Ni", 3.93, 10.34, 2.571], ["Si", 2.677, 8.435, 2.793], ["Ni", 5.699, 0.298, 2.894], ["Ni", 1.419, 10.64, 3.217], ["Si", 4.396, 2.403, 3.251], ["Ni", 3.147, 0.418, 3.317], ["Ni", 4.969, 4.693, 3.527], ["Ni", 6.637, 2.611, 3.613], ["Si", 0.894, 0.638, 3.754], ["Si", 6.162, 6.95, 3.851], ["Ni", 2.196, 2.591, 3.882], ["Ni", 3.872, 6.951, 4.036], ["Ni", 0.339, 5.032, 4.091], ["Si", 2.699, 4.914, 4.112], ["Ni", 5.606, 9.172, 4.278], ["Ni", 1.396, 7.28, 4.58], ["Si", 4.377, 11.279, 4.636], ["Ni", 3.097, 9.379, 4.844], ["Ni", 6.655, 11.4, 4.989], ["Si", 0.855, 9.49, 5.15], ["Ni", 4.889, 1.199, 5.235], ["Ni", 3.935, 3.481, 5.468], ["Ni", 2.237, 11.714, 5.568], ["Ni", 5.471, 5.833, 5.711], ["Si", 6.183, 3.498, 5.736], ["Ni", 1.501, 3.78, 5.77], ["Ni", 0.48, 1.495, 5.838], ["Si", 4.33, 7.952, 6.099], ["Ni", 2.97, 5.864, 6.196], ["Ni", 6.573, 8.029, 6.289], ["Si", 0.674, 5.955, 6.355], ["Si", 2.73, 1.713, 6.383], ["Ni", 4.87, 10.191, 6.588], ["Ni", 2.045, 8.162, 6.808], ["Si", 6.189, 0.001, 7.047], ["Ni", 0.355, 10.181, 7.333], ["Ni", 3.946, 0.13, 7.46], ["Si", 2.68, 10.3, 7.464], ["Ni", 4.763, 4.429, 7.525], ["Ni", 5.609, 2.094, 7.617], ["Si", 2.557, 3.947, 7.704], ["Ni", 0.21, 4.053, 7.746], ["Ni", 1.423, 0.167, 7.992], ["Si", 4.006, 6.533, 8.096], ["Ni", 6.272, 6.361, 8.133], ["Ni", 1.786, 6.037, 8.447], ["Ni", 5.321, 8.618, 8.476], ["Si", 0.58, 8.145, 8.725], ["Ni", 2.99, 2.046, 8.867], ["Si", 0.494, 2.023, 8.949], ["Ni", 2.872, 8.248, 9.089], ["Si", 6.191, 10.769, 9.22], ["Ni", 3.942, 10.63, 9.295], ["Si", 5.973, 4.55, 9.508], ["Ni", 3.67, 4.509, 9.651], ["Ni", 1.399, 10.219, 9.662], ["Ni", 4.964, 0.686, 9.809], ["Ni", 1.28, 4.031, 9.93], ["Si", 2.676, 0.079, 10.155], ["Ni", 4.737, 6.77, 10.223], ["Ni", 0.363, 0.166, 10.395], ["Ni", 0.25, 6.335, 10.432], ["Si", 2.481, 6.124, 10.691], ["Si", 4.219, 8.928, 10.751], ["Ni", 6.522, 8.731, 10.756], ["Si", 4.16, 2.629, 10.8], ["Ni", 6.449, 2.586, 10.908], ["Ni", 1.911, 2.047, 11.261], ["Ni", 1.954, 8.268, 11.377], ["Ni", 5.456, 10.93, 11.447], ["Ni", 5.44, 4.808, 11.676], ["Ni", 2.935, 10.56, 11.742], ["Si", 0.684, 10.307, 11.921], ["Ni", 2.933, 4.249, 12.013], ["Si", 0.659, 4.101, 12.126], ["Si", 6.081, 0.758, 12.213], ["Ni", 3.782, 0.642, 12.218], ["Si", 6.032, 6.987, 12.236], ["Ni", 3.772, 6.673, 12.498], ["Ni", 1.338, 0.129, 12.752], ["Ni", 1.216, 6.236, 12.812], ["Ni", 4.739, 8.964, 12.99], ["Ni", 4.832, 2.795, 13.028], ["Ni", 0.264, 8.527, 13.336], ["Ni", 0.291, 2.282, 13.448], ["Si", 2.593, 2.178, 13.482], ["Si", 2.512, 8.231, 13.566], ["Si", 4.161, 11.1, 13.629], ["Ni", 6.449, 10.905, 13.782], ["Si", 4.178, 4.862, 13.836], ["Ni", 6.448, 4.69, 13.975], ["Ni", 1.955, 10.373, 14.159], ["Ni", 1.923, 4.247, 14.322], ["Ni", 5.402, 0.843, 14.454], ["Ni", 5.481, 6.961, 14.516], ["Ni", 2.941, 0.366, 14.859], ["Ni", 2.948, 6.461, 14.911], ["Si", 0.655, 0.242, 14.936], ["Si", 0.681, 6.254, 15.081]], "upper_crystal": {"fills_the_heights_above_A": 15.117, "vectors_A": [[0.0, -6.1168, 0.0], [7.0088, 0.0, 0.0], [0.0, 2.2068, 2.9685]], "atoms_A": [["Si", 6.066, 9.052, 15.242], ["Si", 0.657, 12.431, 14.992], ["Si", 4.162, 11.007, 13.757], ["Si", 2.561, 10.476, 16.477], ["Ni", 1.305, 8.405, 15.736], ["Ni", 5.418, 13.078, 14.498], ["Ni", 1.914, 10.36, 14.251], ["Ni", 4.809, 11.123, 15.983], ["Ni", 3.781, 8.901, 15.346], ["Ni", 2.942, 12.582, 14.888], ["Ni", 6.446, 10.856, 13.862], ["Ni", 0.277, 10.627, 16.372]]}}, "notes_on_the_results": {"doubts": ["Atoms in the middle between the two boundaries lie up to 0.2 Å from the crystal's sites, so the junction is strained where it meets the perfect crystals, and a longer cell may give other values.", "In r²SCAN, PBEsol and LAK: a crystal's potential in the slab strays from its bulk's by over 0.15 eV somewhere, so the slab may be too short."]}, "run_times": ["r²SCAN relaxation of the bulk, in our DFT code (12 atoms): 9 s on one H100.", "r²SCAN relaxation of the two strained crystals, in our DFT code (12 atoms): 32 s on one H100.", "search for the boundary's low forms, on the learned potentials PET-MAD-XS and PET-MAD, 5 runs: 6,027 to 6,101 s each on 32 vCPUs (AMD EPYC).", "anneals by molecular dynamics, and relaxations with a learned potential, and not DFT, 3 runs (240 to 264 atoms): 698 to 900 s each on one shared H100.", "r²SCAN relaxation of a form of the boundary, in our DFT code, 19 runs (234 to 270 atoms): 14 to 24 s each on one H100.", "r²SCAN single points of the grains' perfect crystals, in our DFT code, 2 runs (12 atoms): 8 to 20 s each on one H100.", "r²SCAN single point of the bicrystal, in our DFT code, 2 runs (240 to 264 atoms): 80 to 86 s each on one H100.", "PBEsol relaxation of the bulk, in our DFT code (12 atoms): 12 s on one H100.", "PBEsol single point of the bicrystal, in our DFT code (240 atoms): 36 s on one H100.", "PBEsol single points of the grains' perfect crystals, in our DFT code (12 atoms): 16 s on one H100.", "RPBE relaxation of the bulk, in our DFT code (12 atoms): 13 s on one H100.", "RPBE single point of the bicrystal, in our DFT code (240 atoms): 33 s on one H100.", "RPBE single points of the grains' perfect crystals, in our DFT code (12 atoms): 21 s on one H100.", "r²SCAN transmission in our DFT code, 2 runs (360 to 372 atoms): 212 to 225 s each on one H100.", "PBEsol transmission in our DFT code (360 atoms): 202 s on one H100.", "LAK transmission in our DFT code (360 atoms): 248 s on one H100."]}